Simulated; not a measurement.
{"subject": "InGaZnO₄ with Zr on 6.25% of the Ga sites (7.7×10²⁰ cm⁻³)", "series": ["Dopants on 6.25% of the Ga sites of InGaZnO₄ (7.7×10²⁰ cm⁻³)", "Zr on Ga in InGaZnO₄"], "host": {"name": "InGaZnO₄", "space_group": "R3m", "conventional_vectors_ang": {"a": [-1.655, 2.867, 0.0], "b": [3.311, 0.0, 0.0], "c": [0.0, 0.0, -25.765]}, "about": "Its lattice was relaxed beforehand in our DFT code, with r²SCAN. It's a crystal with its Ga and Zn in separate layers. Real IGZO has those mixed, and in transistors is mostly amorphous.", "conduction_edge_at": "Γ", "valence_edge_at": "0.33 of the way from Γ to Z"}, "cell": {"about": "One neutral dopant in a periodic cell with the undoped lattice, so the dopants form an ordered array, all of them substitutional, with no pairs, clusters or compensating defects. It doesn't show whether so much can be dissolved, or how much of it would be active in a real sample. In particular, one neutral dopant can't form a negative DX centre by taking another's electron.", "formula": "Zn16In16Ga15O64Zr", "nearest_dopants_apart_ang": 11.5, "vectors_ang": [[-6.621, 3.823, 8.588], [6.621, 3.823, 8.588], [0.0, 7.646, -8.588]]}, "structure": {"method": "r²SCAN in VASP 6.6.1 (our patched build), on a k-mesh of 3×3×3, through Γ, with our own optimiser. PBEsol first relaxed 6 starts with no symmetry in a cell of 63 atoms: the dopant on its site, with its neighbours moved out or in, with a bond broken in either of two ways, and shaken. r²SCAN then relaxed the lowest few there, each with the symmetry that it nearly had, and the best once more with no symmetry and a bond stretched. The lowest, and up to three others that might be lower at this concentration, were then relaxed in this cell. A form with less symmetry is taken only if it's lower by about 0.03 eV. In r²SCAN, a dopant whose valence differs from the replaced atom's began with a moment, and unless one is given lost it, or was lower without it. A hybrid's own relaxation, which wasn't run, might trap a carrier that this leaves free.", "site": "Ga site, beside 5 O", "point_group": "3m", "keeps_the_site's_symmetry": true, "dopant's_move_ang": 0.02, "bonds_ang": ["O 1.991", "O 1.991", "O 1.991", "O 2.066", "O 2.078"], "the_replaced_atom's_bonds_ang": ["O 1.911", "O 1.911", "O 1.911", "O 1.954", "O 1.971"], "atoms_near_the_dopant_ang": ["Zr 0.000 0.000 0.000", "O -1.724 0.995 0.009", "O 0.000 -1.991 0.010", "O 1.724 0.995 0.010", "O 0.000 0.000 2.066", "O 0.000 0.000 -2.078", "Zn -1.709 0.986 -2.588", "Zn 0.000 -1.973 -2.588", "Zn 1.709 0.987 -2.588", "Ga 1.680 2.921 0.030", "Ga -1.690 -2.915 0.030", "Ga -1.680 2.921 0.030", "Ga -3.370 -0.006 0.030", "Ga 1.690 -2.915 0.030", "Ga 3.370 -0.006 0.030", "In -1.674 0.966 3.132", "In 0.000 -1.933 3.132", "In 1.674 0.966 3.132", "O 0.000 3.824 0.004", "O -3.312 -1.912 0.004", "O 3.312 -1.912 0.004", "O 1.660 2.861 -1.940", "O -1.648 -2.868 -1.940", "O -1.660 2.861 -1.940", "O -3.308 0.007 -1.940", "O 1.648 -2.868 -1.940", "O 3.308 0.007 -1.940", "O 1.648 2.849 1.978", "O -1.643 -2.852 1.978", "O -1.648 2.849 1.978", "O -3.291 0.003 1.978", "O 1.643 -2.852 1.978", "O 3.291 0.003 1.978"]}, "lattice_strain": {"method": "r²SCAN in VASP 6.6.1 (our patched build): the doped cell's stress, less the undoped cell's and corrected for the plane waves' cutoff and the forces left on its atoms, over the host's stiffness. This is the strain that would free the cell, to first order, averaged over the dopant's orientations. It includes the free carriers' own effect. The bands below are at the undoped lattice, and the gap's further change is the undoped host's under this strain, in r²SCAN.", "known_error": "Against measured lattices, for 17 dopants in Si, Ge, diamond, GaAs, GaSb and two oxides, the median error in the strain over the dopants' density was 0.25 Å³, or 9%, with every sign right, which passed our check. In those oxides, Nb's in SrTiO₃ was 1% too large, and Sn's in In₂O₃ 37% too small. It has no layered host.", "mean_linear_strain_percent": 0.354, "by_axis_percent": {"across c": 0.358, "along c": 0.344}, "linear_strain_over_the_dopants'_density_ang3": 4.61, "gap's_further_change_eV": -0.041}, "bands": {"method": "Each method is a self-consistent run in VASP 6.6.1 (our patched build) on the structure above, with a Gaussian smearing of 0.08 eV and no spin–orbit coupling. Our own script unfolds its orbitals by projecting them on the host's Bloch states. A doped cell's band edge is where most of the weight of the host's edge state has gone, so the dopant's own states may lie in the gap beyond it. Where the dopant splits degenerate states, an edge or valley is the mean of those that fold onto one k-point of the cell. Changes are from the same cell with no dopant, and an edge's own shift is against the mean potential at the cores of the host's atoms beyond the dopant's neighbours. A share on an atom is that of the weight within all the atoms' spheres. Carriers count as free where over half of their orbital (or 35%, if that gives a whole number of them) lies on the host's few states nearest the edge, or nearly all on its nearest dozen, and the edge itself holds some. Two filled orbitals that share one such state evenly count as one. The plane waves reach 430 eV, with the PAW files Ga_d_GW, In_d_GW, O_GW, Zn_GW and Zr_sv. The undoped host's Fermi surface for that many carriers comes from fine k-meshes of its primitive cell, in the same method, at 0 K, and gives the rigid bands' values. The unfolded band's shift and slope at one pair of k-points then give the values with the dopant, and those with the same carriers in a uniform background in its place. Those points lie away from the array's Bragg planes, on HSE06's surface for the nearest of 0.5, 1, 2 or 3 carriers in the cell. An ordered array also slows an orbital just by mixing in the host's states that it folds nearby, as a random alloy wouldn't. So the slope is divided by that which the same mixture of up to 14 of the nearest would have in the rigid bands. The Fermi level and the edges keep the array's repulsion between those states, except among nearly level ones, whose mean is taken. The optical mass is ne²/ε₀ωp², with ωp unscreened, so a measured plasma edge lies lower by about √ε∞. It has no enhancement by phonons. None of these functionals has the carriers' dynamical screening, which narrows a real doped crystal's gap, and only the hybrid has part of their exchange. The absorption edge is the lowest vertical transition that the carriers don't block, whether or not it's allowed, with no excitons or band tails. The band that holds no carriers is taken to shift as its edge does. The array folds host states near the conduction edge onto each other, and the dopant's self-consistent potential mixes them. The scattering potential is the root-mean-square matrix element between those that first become nearly level, about 1.09 eV from the edge and 0.60 Å⁻¹ apart, times the cell's volume. Where a second band is nearly level at the same wavevector, the mean includes the element with it too, which may be zero by symmetry. In the Born approximation the rate of scattering between them goes as its square. It isn't a mobility, and says nothing of scattering between other states. It's left out where the dopant mixes them strongly with further levels. Levels are from the doped cell's valence edge, and their ranges are over the k-points that were run. The dopant's own are the states with over a quarter of their weight on it, within the energies that were looked at.", "known_error": "The masses missed our check against measured plasma energies: for 10 pairs of host and dopant, HSE06's median error was 32%, and the meta-GGAs' 19 to 34%. In HSE06, Mo in In₂O₃ got no mass, and counts as a miss. P in Ge was within 1%, Sn in In₂O₃ about 10% too light, C in GaAs 45% too heavy, and Nb in SrTiO₃ 65% too light. Two labs' masses for Al in ZnO themselves differ by a factor of 1.8. The rise of the absorption edge, or of the Fermi level over the valence edge, missed our check: for 10 donors in oxides and GaN, HSE06's was always above the measured one, by a median of 0.24 eV, or 82%, and the meta-GGAs' by 0.23 to 0.29 eV. It had the right order in 39 of the 41 pairs of one lab's samples that differ by over 0.05 eV. The gap's narrowing by carriers missed our check: for Si in β-Ga₂O₃ and Zn in GaAs, HSE06 gave only about 12% of that inferred from measurements, and the meta-GGAs about 5%. In our tests on F in ZnO and Al in Si, a cutoff of 620 eV with finer grids moved the meta-GGAs' change of gap, Fermi level and mass by at most 1%. For Al in 54 atoms of Si, a finer k-mesh moved HSE06's by 3%, 1% and under 1%. The array's shape matters. For 147 dopants in two shapes of cell, scaled to one concentration, r²SCAN's change of gap differed by a median of 0.012 eV (28% of it), and for one in ten by over 0.04 eV, or more than its own size. Between two shapes of cell, for 120 donors and acceptors in r²SCAN, the dopant's effect on the Fermi level differed by a median of 0.006 eV (2% of its depth), and for one in ten by over 0.04 eV (9%). Its effect on the mass differed by under 4% of the mass for nine in ten.", "r²SCAN, a meta-GGA": {"k_mesh": "3×3×3, through Γ", "spin": "It was run without spin.", "outcome": "Each dopant gives 1 free electron to the host's conduction band, or 7.7×10²⁰ cm⁻³.", "undoped_gap_eV": 1.746, "gap_change_eV": 0.061, "conduction_edge": {"shift_eV": 0.035, "weight_kept_percent": 97, "on_the_dopant_percent": 0.5}, "valence_edge": {"shift_eV": -0.025, "weight_kept_percent": 96, "on_the_dopant_percent": 0.1}, "free_electrons": {"with_the_dopant": {"fermi_level_above_the_conduction_edge_eV": 0.97, "fermi_level_above_the_valence_edge_eV": 2.777, "absorption_edge's_rise_eV": 1.033, "optical_mass_in_electron_masses": 0.398, "unscreened_plasma_energy_eV": 1.63}, "undoped_in_a_uniform_background": {"gap_change_eV": -0.001, "fermi_level_above_the_conduction_edge_eV": 1.003, "absorption_edge's_rise_eV": 1.003, "optical_mass_in_electron_masses": 0.389, "unscreened_plasma_energy_eV": 1.65}, "undoped_with_rigid_bands": {"fermi_level_above_the_conduction_edge_eV": 1.0, "absorption_edge's_rise_eV": 1.001, "optical_mass_in_electron_masses": 0.39, "optical_mass_by_axis": {"across c": 0.388, "along c": 0.394}, "unscreened_plasma_energy_eV": 1.65, "states_at_the_fermi_level_per_eV_cm3": 1.5e+21}}, "band_at_the_fermi_surface": {"slope_over_the_undoped_band's": 0.98, "with_only_the_seven_nearest_put_down_to_the_array": 0.98, "with_the_array's_own_slowing": 0.98, "weight_kept_percent": 98, "on_the_dopant_percent": 0.4, "on_the_replaced_atom_when_undoped_percent": 1.0}, "scattering_potential_for_electrons_eV_ang3": 38.0, "dopant's_own_levels": [{"shell": "d", "lies": "in the conduction band", "mean_eV": 4.86, "range_eV": [4.57, 5.09], "filled_percent": 0, "on_the_dopant_percent": 57}], "energies_looked_at_eV": [-1.1, 5.3]}, "TASK, a meta-GGA made for band gaps": {"k_mesh": "3×3×3, through Γ", "spin": "It was run without spin.", "outcome": "Each dopant gives 1 free electron to the host's conduction band, or 7.7×10²⁰ cm⁻³.", "undoped_gap_eV": 2.672, "gap_change_eV": 0.037, "conduction_edge": {"shift_eV": 0.009, "weight_kept_percent": 98, "on_the_dopant_percent": 0.5}, "valence_edge": {"shift_eV": -0.028, "weight_kept_percent": 96, "on_the_dopant_percent": 0.1}, "free_electrons": {"with_the_dopant": {"fermi_level_above_the_conduction_edge_eV": 0.898, "fermi_level_above_the_valence_edge_eV": 3.607, "absorption_edge's_rise_eV": 0.937, "optical_mass_in_electron_masses": 0.407, "unscreened_plasma_energy_eV": 1.61}, "undoped_in_a_uniform_background": {"gap_change_eV": -0.023, "fermi_level_above_the_conduction_edge_eV": 0.925, "absorption_edge's_rise_eV": 0.905, "optical_mass_in_electron_masses": 0.398, "unscreened_plasma_energy_eV": 1.63}, "undoped_with_rigid_bands": {"fermi_level_above_the_conduction_edge_eV": 0.918, "absorption_edge's_rise_eV": 0.921, "optical_mass_in_electron_masses": 0.401, "optical_mass_by_axis": {"across c": 0.396, "along c": 0.413}, "unscreened_plasma_energy_eV": 1.62, "states_at_the_fermi_level_per_eV_cm3": 1.5e+21}}, "band_at_the_fermi_surface": {"slope_over_the_undoped_band's": 0.99, "with_only_the_seven_nearest_put_down_to_the_array": 0.98, "with_the_array's_own_slowing": 0.98, "weight_kept_percent": 98, "on_the_dopant_percent": 0.4, "on_the_replaced_atom_when_undoped_percent": 1.1}, "scattering_potential_for_electrons_eV_ang3": 43.0, "dopant's_own_levels": [{"shell": "d", "lies": "in the conduction band", "mean_eV": 5.48, "range_eV": [5.18, 5.78], "filled_percent": 0, "on_the_dopant_percent": 58}], "energies_looked_at_eV": [-1.1, 6.2]}, "LAK, a meta-GGA made for gaps and bonding": {"k_mesh": "3×3×3, through Γ", "spin": "It was run without spin.", "outcome": "Each dopant gives 1 free electron to the host's conduction band, or 7.7×10²⁰ cm⁻³.", "undoped_gap_eV": 1.978, "gap_change_eV": 0.069, "conduction_edge": {"shift_eV": 0.043, "weight_kept_percent": 98, "on_the_dopant_percent": 0.5}, "valence_edge": {"shift_eV": -0.026, "weight_kept_percent": 96, "on_the_dopant_percent": 0.1}, "free_electrons": {"with_the_dopant": {"fermi_level_above_the_conduction_edge_eV": 0.942, "fermi_level_above_the_valence_edge_eV": 2.989, "absorption_edge's_rise_eV": 1.013, "optical_mass_in_electron_masses": 0.401, "unscreened_plasma_energy_eV": 1.62}, "undoped_in_a_uniform_background": {"gap_change_eV": 0.01, "fermi_level_above_the_conduction_edge_eV": 0.973, "absorption_edge's_rise_eV": 0.984, "optical_mass_in_electron_masses": 0.393, "unscreened_plasma_energy_eV": 1.64}, "undoped_with_rigid_bands": {"fermi_level_above_the_conduction_edge_eV": 0.971, "absorption_edge's_rise_eV": 0.973, "optical_mass_in_electron_masses": 0.393, "optical_mass_by_axis": {"across c": 0.39, "along c": 0.399}, "unscreened_plasma_energy_eV": 1.64, "states_at_the_fermi_level_per_eV_cm3": 1.5e+21}}, "band_at_the_fermi_surface": {"slope_over_the_undoped_band's": 0.98, "with_only_the_seven_nearest_put_down_to_the_array": 0.98, "with_the_array's_own_slowing": 0.98, "weight_kept_percent": 98, "on_the_dopant_percent": 0.5, "on_the_replaced_atom_when_undoped_percent": 1.0}, "scattering_potential_for_electrons_eV_ang3": 36.0, "dopant's_own_levels": [{"shell": "d", "lies": "in the conduction band", "mean_eV": 4.95, "range_eV": [4.65, 5.13], "filled_percent": 0, "on_the_dopant_percent": 59}], "energies_looked_at_eV": [-1.2, 5.5]}, "no_result": {"HSE06": "It wasn't run in this cell."}, "agreement": "The methods agree on the number of free carriers. At the undoped lattice the gap widens in r²SCAN, TASK and LAK. Against the rigid bands', the optical mass changes by no more than 8% in r²SCAN, TASK and LAK."}, "run_times": ["PBEsol relaxation of a doped cell in VASP, 6 runs (63 atoms): 279 to 776 s each on 8 vCPUs (AMD EPYC, Intel Xeon).", "r²SCAN relaxation of a doped cell in VASP, 6 runs (63 to 112 atoms): 1,731 to 6,832 s each on 32 vCPUs (AMD EPYC, Intel Xeon).", "r²SCAN bands of the doped cell in VASP (112 atoms): 1,731 s on 32 vCPUs (AMD EPYC).", "r²SCAN bands of the undoped cell in VASP (112 atoms): 1,329 s on 32 vCPUs (Intel Xeon).", "r²SCAN bands of the undoped cell with carriers in a uniform background in VASP (112 atoms): 1,928 s on 32 vCPUs (AMD EPYC).", "TASK bands of the doped cell in VASP (112 atoms): 3,040 s on 32 vCPUs (AMD EPYC).", "TASK bands of the undoped cell in VASP (112 atoms): 3,031 s on 32 vCPUs (AMD EPYC).", "TASK bands of the undoped cell with carriers in a uniform background in VASP (112 atoms): 2,335 s on 32 vCPUs (AMD EPYC).", "LAK bands of the doped cell in VASP (112 atoms): 1,677 s on 32 vCPUs (AMD EPYC).", "LAK bands of the undoped cell in VASP (112 atoms): 1,080 s on 32 vCPUs (Intel Xeon).", "LAK bands of the undoped cell with carriers in a uniform background in VASP (112 atoms): 1,717 s on 32 vCPUs (AMD EPYC).", "r²SCAN stress of the doped cell in VASP (112 atoms): 1,760 s on 32 vCPUs (Intel Xeon).", "r²SCAN stress of the undoped cell in VASP (112 atoms): 1,818 s on 32 vCPUs (AMD EPYC)."]}